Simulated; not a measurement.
{"formula": "HfPtAg", "space_group": "P4/nmm", "property": "orbital make-up of the electronic states", "method": {"name": "r²SCAN, with Löwdin's projections of the states", "program": "our DFT code", "known_error": "In our tests on 61 crystals, our DFT code and VASP agreed within 0.05 eV on a centre and 1 point on a share nine times in ten, but another choice of orbitals often changes a share by 10 to 60% of itself, and typically moves a centre by 0.1 eV, or by 0.3 for an early metal's d and 0.7 for a metal's p."}, "notes": ["Our DFT code projects the states on free atoms' orbitals, made orthogonal by Löwdin's method, and our own script averages over energy, so counts and shares are approximate.", "A shell's centre is the mean energy of the middle 80% of its filled states, over all its element's atoms, and its marks are the means around their 10% and 90% points. Its count includes its share of the bonds, so a formally empty shell has one too.", "Energies are from the Fermi level, and states are counted down to −12 eV, or −17 for Hf 5d. A shell may have gaps between its marks, so its centre is a mean and needn't be a level. Weight in a distant band can pull a mark far out, and the centre too.", "Densities of states are of both spins, and are converged to about 5%, except beside narrow peaks and in dips. Those at the Fermi level are averaged over about 0.1 eV, so beside a steep edge they take in its tail.", "The rest of the states lies in shells that aren't named, such as most elements' outer s, or in no orbital, as between the atoms. Most metals' empty p shells aren't projected on, so their neighbours' counts and shares take in part of that weight.", "These states are calculated without spin–orbit coupling, which would split Hf 5d and Pt 5d."], "structure": {"origin_choice": 2, "cell": {"a": 3.515, "c": 8.709}, "sites": [["Hf", "2c", 0.25, 0.25, 0.2288], ["Pt", "2c", 0.25, 0.25, 0.9041], ["Ag", "2c", 0.25, 0.25, 0.5766]], "relaxed_in": "r²SCAN", "starting_structure": "a calculated one from the Open Quantum Materials Database"}, "values": {"filled_shells": {"Hf 5d": {"electrons_per_atom": 3.0, "centre_eV": -3.08, "lower_mark_eV": -6.0, "upper_mark_eV": -0.6}, "Pt 5d": {"electrons_per_atom": 8.9, "centre_eV": -3.77, "lower_mark_eV": -5.6, "upper_mark_eV": -2.1}, "Ag 4d": {"electrons_per_atom": 9.7, "centre_eV": -5.41, "lower_mark_eV": -6.4, "upper_mark_eV": -4.0}}, "states_at_the_fermi_level_per_eV_per_atom": 0.28, "mean_states_per_eV_per_atom_in_ranges_from_the_fermi_level": {"−1.5 to 0 eV": 0.4, "−0.3 to 0 eV": 0.3, "0 to 0.3 eV": 0.3, "0 to 1.5 eV": 0.42}, "shares_at_the_fermi_level_percent": {"Hf 5d": 50, "Pt 5d": 12, "Ag 4d": 3, "the rest": 35}, "states_at_the_fermi_level_per_eV_per_atom_of_its_element": {"Hf 5d": 0.43, "Pt 5d": 0.099, "Ag 4d": 0.022}}, "ground_state": {"method": "r²SCAN", "program": "our DFT code", "energy_above_hull_meV_per_atom": 90, "magnetic_order": "none"}, "notes_on_the_results": {"notes": ["Within 1.5 eV of the Fermi level the density of states, per eV and atom and averaged over about 0.1 eV, is highest (1.30) at +1.45 eV. Within 1.5 eV of the Fermi level it is lowest (0.19) at +0.90 eV."]}, "run_times": {"this_property": ["Our DFT code, r²SCAN single point with density of states (6 atoms, 400 k-points, 2,888-point k-mesh for the density of states): 47 s on 4 vCPUs (AMD EPYC)."]}}